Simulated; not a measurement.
{"formula": "AcZnIO6", "space_group": "P312", "property": "orbital make-up of the electronic states", "method": {"name": "r²SCAN, with Löwdin's projections of the states", "program": "our DFT code", "known_error": "In our tests on 61 crystals, our DFT code and VASP agreed within 0.05 eV on a centre and 1 point on a share nine times in ten, but another choice of orbitals often changes a share by 10 to 60% of itself, and typically moves a centre by 0.1 eV, or by 0.3 for an early metal's d and 0.7 for a metal's p."}, "notes": ["Our DFT code projects the states on free atoms' orbitals, made orthogonal by Löwdin's method, and our own script averages over energy, so counts and shares are approximate.", "A shell's centre is the mean energy of the middle 80% of its filled states, over all its element's atoms, and its marks are the means around their 10% and 90% points. Its count includes its share of the bonds, so a formally empty shell has one too.", "What a shell has below the lowest energy that is counted, as in the 2s bands of N, O and F, is left out, so its count can be short.", "In our tests against measurement (in arXiv:1505.05245 and arXiv:2007.11150), r²SCAN put the d states of Zn and Cd 1.6 to 3.2 eV too high.", "Energies are from the valence-band top, and states are counted down to −12 eV, or −17 for Zn 3d. A shell may have gaps between its marks, so its centre is a mean and needn't be a level. Weight in a distant band can pull a mark far out, and the centre too.", "The shares of the highest filled and the lowest empty state are means over any states that are degenerate with them. Those within 0.3 eV can differ, since a flatter band nearby can outweigh that state.", "The d shell of Ac is wide enough to take in part of the neighbours' states, so its weight in the filled states can be too high.", "The f shell of Ac is empty in the free atom, so its count is mixed in from other states, and its weight in the filled states depends much on the projection.", "r²SCAN puts the empty f levels of Ac too low, so their share of the lowest empty states can be too high.", "These states are calculated without spin–orbit coupling, which would split I 5p.", "The remaining notes are on the crystal's structure and ground state.", "The gap in r²SCAN is typically 20 to 30% too narrow, by our tests."], "caution": "Some of these results are doubtful; see the notes after them.", "structure": {"cell": {"a": 5.285, "c": 5.322}, "sites": [["Zn", "1a", 0, 0, 0], ["Ac", "1d", "1/3", "2/3", 0.5], ["I", "1e", "2/3", "1/3", 0], ["O", "6l", 0.3637, 0.0551, 0.7961]], "relaxed_in": "r²SCAN", "starting_structure": "a calculated one from the Alexandria database"}, "values": {"filled_shells": {"Zn 3d": {"electrons_per_atom": 9.9, "centre_eV": -3.97, "lower_mark_eV": -4.8, "upper_mark_eV": -1.7}, "Ac 6d": {"electrons_per_atom": 1.0, "centre_eV": -3.19, "lower_mark_eV": -6.6, "upper_mark_eV": -1.0}, "Ac 5f": {"electrons_per_atom": 0.4, "centre_eV": -2.54, "lower_mark_eV": -5.8, "upper_mark_eV": -0.6}, "I 5p": {"electrons_per_atom": 1.4, "centre_eV": -6.21, "lower_mark_eV": -6.5, "upper_mark_eV": -4.7}, "O 2p": {"electrons_per_atom": 4.9, "centre_eV": -2.47, "lower_mark_eV": -5.8, "upper_mark_eV": -0.5}}, "shares_within_0.3_eV_of_the_valence_band_top_percent": {"O 2p": 81, "Zn 3d": 14, "Ac 6d": 1, "Ac 5f": 1, "the rest": 2}, "shares_within_0.3_eV_of_the_conduction_band_bottom_percent": {"O 2p": 39, "Ac 5f": 3, "Ac 6d": 2, "the rest": 56}, "shares_of_the_highest_filled_state_percent": {"O 2p": 84, "Zn 3d": 13, "Ac 6d": 1, "the rest": 2}, "shares_of_the_lowest_empty_state_percent": {"O 2p": 35, "Ac 5f": 3, "Ac 6d": 1, "the rest": 61}}, "ground_state": {"method": "r²SCAN", "program": "our DFT code", "energy_above_hull_meV_per_atom": 0, "magnetic_order": "none"}, "notes_on_the_results": {"notes": ["The rest of the states lies in shells that aren't named, such as most elements' outer s, or in no orbital, as between the atoms. At the conduction-band bottom it is so large that the named shells are a poor description. Most metals' empty p shells aren't projected on, so their neighbours' counts and shares take in part of that weight."]}, "run_times": {"this_property": ["Our DFT code, r²SCAN single point with density of states (9 atoms, 180 k-points, 1,584-point k-mesh for the density of states): 34 s on 16 vCPUs (Intel Xeon)."]}}